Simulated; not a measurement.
{"formula": "TiV", "space_group": "P4/nmm", "property": "orbital make-up of the electronic states", "method": {"name": "r²SCAN, with Löwdin's projections of the states", "program": "our DFT code", "known_error": "In our tests on 61 crystals, our DFT code and VASP agreed within 0.05 eV on a centre and 1 point on a share nine times in ten, but another choice of orbitals often changes a share by 10 to 60% of itself, and typically moves a centre by 0.1 eV, or by 0.3 for an early metal's d and 0.7 for a metal's p."}, "notes": ["Our DFT code projects the states on free atoms' orbitals, made orthogonal by Löwdin's method, and our own script averages over energy, so counts and shares are approximate.", "A shell's centre is the mean energy of the middle 80% of its filled states, over all its element's atoms, and its marks are the means around their 10% and 90% points. Its count includes its share of the bonds, so a formally empty shell has one too.", "Energies are from the Fermi level, and states are counted down to −17 eV. A shell may have gaps between its marks, so its centre is a mean and needn't be a level. Weight in a distant band can pull a mark far out, and the centre too.", "Densities of states are of both spins, and are converged to about 5%, except beside narrow peaks and in dips. Those at the Fermi level are averaged over about 0.1 eV, so beside a steep edge they take in its tail.", "The rest of the states lies in shells that aren't named, such as most elements' outer s, or in no orbital, as between the atoms. Most metals' empty p shells aren't projected on, so their neighbours' counts and shares take in part of that weight.", "The remaining notes are on the crystal's structure and ground state.", "r²SCAN can give a metal moments that are too large, or that the real one lacks, and can choose the wrong order.", "r²SCAN's large moments on V made several metals' volumes over 5% too large in our tests."], "caution": "The crystal's structure or ground state is in some doubt; see the notes after the results.", "values": {"filled_shells": {"Ti 3d": {"electrons_per_atom": 3.0, "centre_eV": -1.26, "lower_mark_eV": -2.7, "upper_mark_eV": -0.2}, "V 3d": {"electrons_per_atom": 3.9, "centre_eV": -1.61, "lower_mark_eV": -2.7, "upper_mark_eV": -0.5}}, "states_at_the_fermi_level_per_eV_per_atom": 1.49, "mean_states_per_eV_per_atom_in_ranges_from_the_fermi_level": {"−1.5 to 0 eV": 1.43, "−0.3 to 0 eV": 1.44, "0 to 0.3 eV": 1.26, "0 to 1.5 eV": 1.03}, "shares_at_the_fermi_level_percent": {"Ti 3d": 48, "V 3d": 36, "the rest": 16}, "states_at_the_fermi_level_per_eV_per_atom_of_its_element": {"Ti 3d": 1.44, "V 3d": 1.07}}, "structure": {"origin_choice": 2, "cell": {"a": 3.121, "c": 6.507}, "sites": [["Ti", "2c", 0.25, 0.25, 0.1399], ["V", "2c", 0.25, 0.25, 0.6137]], "relaxed_in": "r²SCAN", "starting_structure": "a calculated one from the Alexandria database"}, "ground_state": {"method": "r²SCAN", "program": "our DFT code", "energy_above_hull_meV_per_atom": 44, "magnetic_order": "antiferromagnetic"}, "notes_on_the_results": {"notes": ["Within 1.5 eV of the Fermi level the density of states, per eV and atom and averaged over about 0.1 eV, is highest (2.15) at −1.45 eV. It stays above half of that from −1.63 to −0.58 eV, which reaches beyond those 1.5 eV. Within 1.5 eV of the Fermi level it is lowest (0.59) at +1.20 eV.", "The remaining notes are on the crystal's structure and ground state.", "In its magnetic order, a distortion strains the crystal by up to 1.9%, which is averaged out in the structure that is given."]}, "run_times": {"this_property": ["Our DFT code, r²SCAN single point with density of states (8 atoms, 384 k-points, 2,250-point k-mesh for the density of states, spin-polarised): 41 s on 16 vCPUs (AMD EPYC)."]}}